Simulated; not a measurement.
{"formula": "LaCu2Ge2", "space_group": "P4/nmm", "property": "optical response and colour of a metal", "method": {"name": "r²SCAN", "program": "dft", "known_error": "In our tests on 21 metals, its reflectance near 633 nm missed the measured one by 4 percentage points in the median, but by 19 to 28 in copper, TiN and AuAl₂, and in an earlier test by 38 in VN."}, "notes": ["The spectrum is that of independent particles, without local fields or spin–orbit coupling. The free electrons' damping isn't calculated, but taken as 0.1 eV. The transitions between bands are smeared by 0.1 eV, and their lifetimes, which would smooth peaks and dips, are left out.", "A reflectance is a flat surface's at normal incidence, and the colour is that of its mirror reflection in daylight. They and ε are means over polarisations. The film is free-standing and has that mean ε, and the sunlight is AM1.5G. The sphere is far smaller than the wavelength, and a value for a range is a mean over photon energy.", "r²SCAN puts the filled d bands of Cu too high, so any transitions from them begin too low, in a true metal by some tenths of an eV. r²SCAN misplaces the f levels of La, so the transitions from or to them are unreliable.", "The lowest plasmon is taken as the first energy at which ε₁ rises through zero with an ε₂ under 2, or under 5 if that zero is sharp. The strongest peak of energy loss can lie far higher. Over 8 eV ε₁ often grazes zero, so the plasmon can be many eV wide, and another zero could have counted. Its energy hasn't been tested against measurement."], "caution": "The crystal's structure or ground state is in some doubt; see the notes after the results.", "structure": {"origin_choice": 2, "cell": {"a": 4.265, "c": 9.954}, "sites": [["La", "2c", 0.25, 0.25, 0.2469], ["Cu", "2a", 0.75, 0.25, 0], ["Cu", "2c", 0.25, 0.25, 0.6267], ["Ge", "2b", 0.75, 0.25, 0.5], ["Ge", "2c", 0.25, 0.25, 0.8721]], "relaxed_in": "r²SCAN", "starting_structure": "a calculated one from the Alexandria database"}, "values": {"unscreened_plasma_energy_of_free_electrons_eV": 4.54, "least_unscreened_plasma_energy_over_polarisations_eV": 3.83, "polarisation_of_plasmon_and_onset": "across c", "lowest_plasmon_eV": 14.58, "interband_onset_eV": null, "reflectance_percent": {"450 nm": 49, "550 nm": 49, "633 nm": 51, "650 nm": 51}, "permittivity_at_633_nm": {"ε1": 0.95, "ε2": 17}, "interband_ε2": {"0.5 eV": 65, "0.75 eV": 36, "1 eV": 22, "1.25 eV": 17, "1.5 eV": 13, "2 eV": 17, "3 eV": 13, "5 eV": 7.7}, "colour_CIELAB": {"L*": 76, "a*": 0, "b*": 0, "C*": 0}, "sunlight_absorbed_by_an_opaque_piece_percent": 42, "daylight_through_a_10_nm_film_percent": 27, "width_of_hyperbolic_range_eV": 0.0, "absorption_of_a_small_sphere_in_water_um2_per_um3": {"400 to 700 nm": 16, "700 to 1350 nm": 7.6}, "mean_interband_ε2_from_800_to_2500_nm": 28}, "ground_state": {"method": "r²SCAN", "program": "dft", "energy_above_hull_meV_per_atom": 35, "magnetic_order": "none"}, "notes_on_the_results": {"notes": ["The free electrons' plasma energy is 4.54 eV (4.9 across c and 3.8 along c). The plasmon is given for light polarised across c, where the crystal conducts best. That polarisation's ε₁ first rises through zero at 1.60 eV, but with an ε₂ of 15 that is too damped to count as a plasmon. The lowest zero that is sharp, or has little loss, is the plasmon at 14.58 eV.", "Up to 8 eV, the mean ε₂ of the transitions between bands has a local peak of 18 at 1.9 eV. For light polarised across c, the ε₂ of the transitions between bands is already over 1 at 0.3 eV, the lowest energy that is looked at, so no onset is given. A clear window, in which it stays under 1 just above the plasmon, is looked for only where the plasmon lies under 5 eV.", "At 633 nm, by axis, ε is −0.79 + 18i across c and 4.4 + 15i along c. Depending on the polarisation, it reflects 53% across c and 46% along c, a contrast of 8 points by the unrounded values.", "Between 0.5 and 5 eV, a small sphere of it in water absorbs with its most prominent peak at 1.55 eV, where its cross-section for each volume is 12 μm² per μm³ and ε is 0.73 + 12i for the polarisation that absorbs most. By 5 eV that cross-section has risen further, to 67. The sphere's plasmon needs ε₁ near −3.5 and a small ε₂.", "From 2.42 eV to 3.70 eV, ε₁ is negative for one polarisation and positive for another, and that is the widest of several such stretches. But to count as hyperbolic it has to be larger in size than ε₂ in both, and no such range is 0.05 eV wide. Within that stretch it comes nearest at 2.88 eV, where ε is −2.3 + 14i across c and 2.6 + 13i along c.", "The remaining notes are on the crystal's structure and ground state.", "The crystal lies 35 meV per atom above another structure of this formula, one from the Materials Project in space group I4/mmm."]}, "run_times": {"this_property": ["r²SCAN single point with independent-particle optics (10 atoms, 294 k-points, 147-point k-mesh for the optics, 156 bands, k·p interpolation between the k-points): 98 s on 4 vCPUs (AMD EPYC)."]}}